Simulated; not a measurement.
{"formula": "La2Ir4AlSi3", "space_group": "P-4m2", "property": "plasma frequency and Fermi velocity", "method": {"name": "r²SCAN", "program": "The DFT code and BoltzTraP2 26.3.1", "known_error": "In our tests on 28 metals, its plasma frequencies missed the measured ones by 13% in the median and were mostly too high, most of all in the magnets Fe and FeSn, at 1.7 and 2.6 times the measured."}, "notes": ["BoltzTraP2 interpolated the bands from 126 irreducible k-points. The sums over the Fermi surface are at 300 K, without spin–orbit coupling. The plasma frequency is Drude's, unscreened. All electrons are taken to have one mean free path λ, which isn't calculated. Correlations that make electrons heavier are left out."], "structure": {"cell": {"a": 4.183, "c": 10.182}, "sites": [["La", "2g", 0, 0.5, 0.2526], ["Ir", "1a", 0, 0, 0], ["Ir", "1b", 0.5, 0.5, 0], ["Ir", "2g", 0, 0.5, 0.6348], ["Al", "1c", 0.5, 0.5, 0.5], ["Si", "1d", 0, 0, 0.5], ["Si", "2g", 0, 0.5, 0.8756]], "relaxed_in": "r²SCAN", "starting_structure": "a calculated one from the Alexandria database"}, "values": {"plasma_frequency_eV": 3.87, "rms_fermi_velocity_1e5_m_per_s": 4.05, "resistivity_times_mean_free_path_1e-16_ohm_m2": 14.4, "lowest_plasma_frequency_eV": 2.78, "highest_plasma_frequency_eV": 4.31, "resistivity_times_mean_free_path_along_best_axis_1e-16_ohm_m2": 11.9, "resistivity_times_mean_free_path_along_worst_axis_1e-16_ohm_m2": 25.4}, "ground_state": {"method": "r²SCAN", "program": "dft", "energy_above_hull_meV_per_atom": 16, "magnetic_order": "none"}, "notes_on_the_results": {"notes": ["The plasma frequency is 4.31 eV in the ab plane and 2.78 along c, with a root mean square of 3.87. On their own k-mesh, these sums have 0.62 states per eV and atom at the Fermi level.", "The resistivity times λ is 11.9 × 10⁻¹⁶ Ω m² in the ab plane and 25.4 along c, with a harmonic mean of 14.4."]}, "run_times": {"this_property": ["r²SCAN single point with band energies (10 atoms, 256 k-points, bands at 50 k-points): 26 s on 4 vCPUs (AMD EPYC).", "r²SCAN single point with band energies, 2 runs (10 atoms, 256 k-points): 14 s (bands at 126 k-points) and 20 s (bands at 320 k-points) on 16 vCPUs (AMD EPYC).", "BoltzTraP2, band interpolation and Boltzmann transport, 2 runs (10 atoms, 7 bands): 3 s (50 irreducible k-points) and 4 s (126 irreducible k-points) on 4 vCPUs (AMD EPYC).", "Together these used 11 vCPU-minutes."]}}